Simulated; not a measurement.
{"formula": "C2H8CdCl3N", "space_group": "P2_1/c", "property": "band gap", "method": {"name": "HSE06, without phonons or spin–orbit coupling, but for the values that name the coupling", "program": "dft"}, "structure": {"cell": {"a": 8.474, "b": 13.033, "c": 6.676, "beta": 98.38}, "sites": [["N", "4e", 0.2227, 0.0567, 0.1819], ["H", "4e", 0.1133, 0.035, 0.4412], ["H", "4e", 0.1183, 0.0769, 0.0921], ["H", "4e", 0.1895, 0.1606, 0.412], ["H", "4e", 0.2368, 0.5211, 0.6659], ["H", "4e", 0.3232, 0.0568, 0.4879], ["H", "4e", 0.3435, 0.1926, 0.129], ["H", "4e", 0.3569, 0.0925, 0.9494], ["H", "4e", 0.4683, 0.0847, 0.1979], ["Cd", "4e", 0.2003, 0.7414, 0.0234], ["C", "4e", 0.2114, 0.0789, 0.3973], ["C", "4e", 0.3577, 0.1105, 0.1085], ["Cl", "4e", 0.0126, 0.1677, 0.7789], ["Cl", "4e", 0.1949, 0.5963, 0.2878], ["Cl", "4e", 0.4035, 0.6615, 0.8088]], "relaxed_in": "r²SCAN+rVV10", "starting_structure": "a calculated one from the Materials Project"}, "values": {"band_gap_eV": 5.63, "gap_type": "direct", "valence_top_at": "Γ", "conduction_bottom_at": "Γ", "least_direct_gap_eV": 5.63, "band_gap_with_spin_orbit_eV": 5.62}, "ground_state": {"method": "r²SCAN+rVV10", "program": "dft", "energy_above_hull_meV_per_atom": 62, "band_gap_eV": 4.8, "magnetic_order": "none"}, "notes_on_the_results": {"notes": ["The gap with spin–orbit coupling is HSE06's, less the 0.01 eV that the coupling takes from the gap in r²SCAN on this structure."], "on_the_method": {"known_error": "In our tests on ten ionic halides to which it gave 4 to 6 eV, HSE06 was 1.1 to 2.6 eV narrower than the measured band gap."}}, "run_times": {"this_property": ["HSE06 single point with band energies (60 atoms, 8 k-points, bands at 4 k-points): 24 s on 32 vCPUs (AMD EPYC).", "r²SCAN single point, 2 runs (60 atoms): 10 s (20 k-points) and 18 s (60 k-points) on 16 vCPUs (AMD EPYC).", "r²SCAN single point with band energies, 2 runs (60 atoms, 20 k-points): 13 s (bands at 5 k-points) and 38 s (bands at 68 k-points) on 16 vCPUs (AMD EPYC).", "r²SCAN+SOC single point with band energies (60 atoms, 20 k-points, with a search for the band edges over many further k-points): 29 s on 16 vCPUs (AMD EPYC).", "Together these used 42 vCPU-minutes.", "Of these, the runs added for a study of the band edges with spin–orbit coupling (methods run: r²SCAN, r²SCAN+SOC) used 29 vCPU-minutes.", "A calculation may also rest on runs that weren't added for it."]}}